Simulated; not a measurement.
{"formula": "Rb2PaUO6", "space_group": "P4/mmm", "property": "magnetic ground state among collinear orders", "method": {"name": "r²SCAN", "program": "dft", "known_error": "On compounds of Ce, Yb and the actinides in our tests, it told rightly whether a magnet has a net moment or is an antiferromagnet in 29 of 41, and gave moments to 30 of 43 that have no magnetic order. Its competing phases and elements may have used any of our builds. Put on one zero, their energies agreed within 0.13 meV per atom in nine of ten, but about one magnetic run in fifty ended in another state."}, "notes": ["The moments are spins alone, and a site's is that within a sphere whose radius is about 0.4 of its atom's shortest bond.", "The values with spin–orbit coupling rest on a further run, with no atom moved and the spins started along c. All the others leave it out. A small change in an actinide's spin doesn't show that the coupling matters little.", "Few compounds of Pa have been made, so a missing competing phase is likelier than usual.", "A partly filled 5f shell has several states in r²SCAN, and a calculation can end in one that is up to 0.1 eV per atom above the lowest, with another gap and another ranking of the magnetic orders.", "The moments on uranium are the spins alone, without the orbital moment, which opposes the spin and is usually as large or larger. The real moments on uranium, and their order, may be quite different, or they may vanish.", "r²SCAN puts the filled 5f levels of uranium too high and the empty ones too low, so the real gap may be much wider than r²SCAN's, as it was by 1.5 to 2 eV in our tests of three dioxides.", "With spin–orbit coupling a gap in r²SCAN is usually too narrow, so it needn't be nearer the real one than the gap without."], "caution": "Some of these results are doubtful; see the notes after them.", "structure": {"cell": {"a": 4.358, "c": 8.712}, "sites": [["Rb", "2g", 0, 0, 0.254], ["Pa", "1c", 0.5, 0.5, 0], ["U", "1d", 0.5, 0.5, 0.5], ["O", "2e", 0, 0.5, 0.5], ["O", "2f", 0, 0.5, 0], ["O", "2h", 0.5, 0.5, 0.2525]], "relaxed_in": "r²SCAN", "starting_structure": "a calculated one from the Alexandria database"}, "values": {"magnetic_order": "antiferromagnetic", "kind_of_order_is_decided_in_this_method": true, "net_moment_μB_per_formula_unit": 0.0, "site_moments_μB": {"U": [0.92, -0.92]}, "with_spin_orbit": {"sizes_of_spin_moments_μB": {"U": 0.86}}, "without_it_on_the_same_k_points": {"sizes_of_spin_moments_μB": {"U": 0.92}}, "list_of_orders": [{"order": "the ground state's order (spins opposed in all of the U–U pairs at 4.36 Å and all at 8.71 Å)", "energy_meV_per_magnetic_atom": -9.6}, {"order": "spins opposed in all of the U–U pairs at 4.36 Å and none at 8.71 Å", "energy_meV_per_magnetic_atom": -9.5}, {"order": "spins opposed in half of the U–U pairs at 4.36 Å and all at 8.71 Å", "energy_meV_per_magnetic_atom": -4.8}, {"order": "spins opposed in half of the U–U pairs at 4.36 Å and none at 8.71 Å", "energy_meV_per_magnetic_atom": -4.7}, {"order": "parallel spins", "energy_meV_per_magnetic_atom": 0}]}, "ground_state": {"method": "r²SCAN", "program": "dft", "energy_above_hull_meV_per_atom": 1}, "notes_on_the_results": {"notes": ["By their coarse meshes of k-points, the list's energies can be several meV off.", "Spins are opposed in all of the U–U pairs at 4.36 Å and in none at 6.16 Å. The spins form alternating (111) layers, 2.9 Å apart. The pairs that O bridges at over 140° are U–O–U at 4.36 Å (180°), all opposed.", "This is the lowest state found from seven collinear starts. The list's distances and energies, per U, are from rougher runs with fewer k-points, on the structure relaxed from parallel spins. With the full k-points, and relaxed only where that promised a gain, this state lies 9.6 meV per U below parallel spins. Relaxing this order promised next to no gain, so its structure is the one to which the parallel start relaxed. The list leaves out further states, from −0.1 up."]}}